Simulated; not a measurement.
{"property": "adsorption energy", "adsorbate": "MoCl5", "adsorbate_name": "molybdenum pentachloride", "adsorbate_formula": "Cl5Mo", "surface": "dried amorphous SiO₂, with strained, exposed Si and 1.4 free OH per nm²", "series": ["Adsorption of compounds of Mo on dried amorphous SiO₂, with strained, exposed Si and 1.4 free OH per nm², changing the ligands", "Adsorption of the compounds MCl5 on dried amorphous SiO₂, with strained, exposed Si and 1.4 free OH per nm², changing the central atom M", "Adsorption of MoCl5 on amorphous SiO₂, changing how the surface is ended"], "definition": "The energy of the slab with one adsorbate, less those of the relaxed clean slab and the free adsorbate, so that a negative one means binding. It has no zero-point, thermal or spin–orbit term.", "method": "Plane-wave PAW DFT, with a dipole correction and Gaussian smearing of 0.01 eV, extrapolated to none. r²SCAN+rVV10 relaxed the slabs at a cutoff of 570 eV with the Γ point. rev-vdW-DF2, RPBE-D3, HSE06-D3 and ωB97M-V are self-consistent single points on those structures, at 510 eV (570 for ωB97M-V). D3 is the dftd3 library's, with zero damping for RPBE and Becke–Johnson damping for HSE06. The free adsorbate is in a box, at Γ. The DFT code's cutoffs are the middle of a smooth edge, and its single points have its search for lower electronic states. Its runs with the adsorbate are spin-polarised, with the total moment held.", "slab": "The slab was cut from a glass that the learned potential PET-MAD-S 1.6 quenched from the melt, and that r²SCAN+rVV10 relaxed to zero stress. Its lower part is held, and the cut bonds there are capped with H or OH. That potential chose which silanols to condense, and annealed the top, and r²SCAN+rVV10 then chose among several forms. Its cell has 58 O, 29 Si and 8 H, and one adsorbate on one side, which is 0.69 per nm².", "search": "The learned potential PET-MAD with D3 and another learned potential proposed poses from 208 starts and 48 further moves. DFT took a few steps in 14 trials, and went on to relax 6. The search was for the whole molecule, and didn't look for its reactions, whose products may lie much lower. DFT also started from the structure that was found for WCl5 on the same slab, with its metal replaced. Starts were put in contact, so a barrier may lie between the gas and a structure here.", "known_errors": "Against 14 measured energies of small molecules on hydroxylated silica, r²SCAN+rVV10 failed our check. It missed them by 0.51 eV on average (95% of their mean), mostly binding too strongly, and changes between like cases by 0.30 eV (326%). The other methods' errors in the energies were 83% in rev-vdW-DF2, 78% in RPBE-D3, 101% in HSE06-D3 and 93% in ωB97M-V. All but one of those cases set a powder against the best site of a small patch of glass, which has deep hollows and strained Si. They leave out additions across a Si–O bond, by a rule made after the first results. On quartz, the one crystal, r²SCAN+rVV10's error was 5%. None of those adsorbates had Cl or Mo. In 76 adsorptions of molecules on silicon and, less often, its oxide and nitride, mostly weak ones, the mean differences from our values corrected to CCSD(T) were 8% (0.05 eV) for r²SCAN+rVV10, 10% for rev-vdW-DF2, 12% for ωB97M-V, 15% for RPBE-D3 and 17% for HSE06-D3. In 70 random cases, two searches that were at least as thorough as this one differed by over 0.05 eV in five (by up to 1.2 eV, or about 50%), and in a sixth only one of them found a minimum with the molecule whole. So a lower structure is missed in a few per cent or more. In 25 cases, 1.3 to 2 times the area moved the energy by 0.02 eV on average (1%), and 0.19 at most. In 27 cases on nine crystalline faces, a slab half as thick again moved it by 0.01 eV on average (1%) and 0.08 at most, but on rutile TiO₂(110) the thickness moved it by up to 0.3 eV (12%). ", "notes": ["This is one patch of 1.5 nm² of one glass, whose sites differ from each other and from other patches'. It has strained small rings, and hollows about 5 Å deep. Its two silanols are a vicinal pair, with no hydrogen bond. One top Si is strongly flattened, and may be unusually reactive.", "The energies here count from a higher, metastable form."], "adsorption_energy_eV": {"r²SCAN+rVV10": -1.09, "HSE06-D3": -1.2, "ωB97M-V": -1.14}, "lower_product_from_another_start": {"about": "So in r²SCAN+rVV10 the whole adsorbate is at best metastable. The barrier to this wasn't calculated and may be high, and other products may lie lower.", "binding": "It is split into Cl4Mo (bonded to the surface's O) and Cl (bonded to the surface's Si). Within the adsorbate 1 Mo–Cl bond opened. Within the slab 1 Si–O bond opened."}, "in_r²SCAN+rVV10": {"geometry": {"about": "A bond here is a distance within 0.4 Å of the sum of two covalent radii, or 0.3 Å with H.", "binding": "Its Mo is bonded to 1 O of the surface. It accepts 1 hydrogen bond. Within the slab 1 Si–O bond opened and 1 Si–O bond formed.", "bonds_to_the_surface": {"adsorbate Mo (which had bonds to 5 Cl) to surface O (which had bonds to 2 Si)": {"ang": [1.94], "bond_index_ICOBI": [0.75]}}, "hydrogen_bonds_ang": [{"surface O–H···Cl": 2.07}], "height_of_its_lowest_Cl_over_the_outermost_O_ang": -0.84, "its_most_changed_bonds_free_and_adsorbed_ang": {"Mo–Cl": [[2.235, 2.386], [2.307, 2.406], [2.235, 2.327], [2.222, 2.314]]}, "largest_move_in_the_slab_but_for_H_ang": {"O": 1.05}, "shortest_distance_to_its_periodic_images_ang": 8.6}, "parts_of_the_energy_eV": {"straining_the_slab": 2.16, "straining_the_adsorbate": 0.95, "joining_the_two_in_those_shapes": -4.2}, "rVV10's_term_within_the_whole_eV": -0.59, "bader_charges_e": {"net_on_the_adsorbate's_atoms": -0.28, "at_its_closest_bonds_before_and_after": {"adsorbate Mo (which had bonds to 5 Cl)": [2.08, 2.26], "surface O (which had bonds to 2 Si)": [-1.66, -1.4]}}, "dipole_of_the_free_adsorbate_debye": 0.6, "shift_of_the_vacuum_level_on_adsorption_eV": 1.5, "moments_muB": {"free_adsorbate": 1.0, "clean_slab": 0.0, "slab_with_the_adsorbate": 1.0, "of_which_on_the_adsorbate_by_hirshfeld": 1.0}, "vibrations": {"about": "Harmonic and unscaled. The slab is fixed but for atoms bonded to the adsorbate (unless 6.5 or more times as heavy as their partner), so some modes are partly the slab's. The zero-point change is with all of it fixed. The adsorbed list has only modes with over 12% of their kinetic energy on the adsorbate, so it may lack the Mo–O stretching against the surface, in which mostly the slab's lighter atom moves. Modes against the surface are rough, and those under 100 cm⁻¹ aren't listed.", "free_per_cm": [442, 415, 394, 383, 321, 184, 177, 175, 147, 123], "adsorbed_per_cm": [437, 390, 357, 346, 341, 301, 276, 208, 188, 177, 172, 168, 141, 120, 110], "change_of_zero_point_energy_on_adsorption_eV": 0.03}, "other_relaxed_structures": [{"binding": "Its Mo is bonded to 1 O of the surface; 1 of its Cl is bonded to 1 Si of the surface.", "closest_bonds": ["adsorbate Mo (which had bonds to 5 Cl) to surface O (which had bonds to 1 H and 1 Si), 2.22 Å", "adsorbate Cl (which had bonds to 1 Mo) to surface Si (which had bonds to 4 O), 2.30 Å"], "energy_from_the_same_zero_eV": -0.96}, {"binding": "No atom of it is within bonding distance of the surface. It accepts 1 hydrogen bond.", "energy_from_the_same_zero_eV": -0.77}], "structure": {"about": "In Å, from the slab's nearest atom, with z along the outward normal.", "cell_ang": [[12.048, 0.0, 0.0], [-0.184, 12.041, 0.0], [0.0, 0.0, 31.0]], "adsorbate": ["Mo 0.61 -1.00 1.54", "Cl 2.52 0.28 1.85", "Cl 1.16 -2.40 3.23", "Cl -1.36 -2.34 1.21", "Cl -0.60 0.45 2.87", "Cl 1.79 -2.32 -0.07"], "nearest_atoms_of_the_slab": ["O 0.00 0.00 0.00", "H -0.20 -4.01 0.79", "O 0.06 -4.94 0.79", "O -2.67 0.13 -0.06", "O 2.68 -5.30 0.11", "O 1.32 2.35 -0.23", "O 3.02 0.32 -1.29", "O 0.94 -0.85 -2.83", "O 1.90 -3.25 -3.19", "Si -1.29 0.83 -0.50", "O 4.91 -3.48 0.34", "Si 1.11 -5.64 -0.17", "Si 2.27 1.71 -1.32", "O -1.18 2.40 0.01", "O -0.66 -3.25 -2.40", "Si -3.72 -0.76 -0.91", "O -2.87 -1.70 -1.95", "O 0.87 -5.32 -1.78", "Si 0.59 -4.18 -2.89", "Si 4.25 -4.95 -0.09", "O 5.06 -1.58 -1.37", "Si 2.03 -1.73 -3.68", "Si 4.22 -0.46 -2.14", "O -4.79 -1.67 -0.07"]}}, "orbital_levels_from_the_vacuum_eV": {"about": "A thin slab's edges differ from a thick crystal's, and may be those of either face. An empty level within 1.2 eV of the vacuum is left out.", "r²SCAN+rVV10": {"clean_slab_over_the_whole_zone": {"highest_filled": -8.0, "lowest_empty": -2.19}, "free_adsorbate": {"highest_filled": -6.44, "lowest_empty": -5.95}, "with_the_adsorbate_on_the_mesh": {"highest_filled": -6.42, "lowest_empty": -5.77, "shares_of_those_on_the_adsorbate": [0.97, 0.9]}}, "HSE06": {"clean_slab_over_the_whole_zone": {"highest_filled": -8.93, "lowest_empty": -2.01}, "free_adsorbate": {"highest_filled": -7.36, "lowest_empty": -5.7}, "with_the_adsorbate_on_the_mesh": {"highest_filled": -7.34, "lowest_empty": -5.48, "shares_of_those_on_the_adsorbate": [0.96, 0.91]}}}, "runs_below": "They are those on the slab with its adsorbate, and any that ran out of memory. The references' had like inputs, and are left out with their warnings. The first steps were stopped after six on purpose, which the DFT code can call a failure.", "run_times": ["relaxations with a learned potential, and not DFT (101 atoms): 38 s on one shared H100.", "search for poses with the learned potential PET-MAD-S 1.6.0 and D3 (101 atoms): 906 s on 16 vCPUs (Intel Xeon).", "r²SCAN+rVV10 first steps from several poses in the DFT code, 4 runs (101 atoms): 612 to 1,259 s each on 8 vCPUs (Intel Xeon).", "r²SCAN+rVV10 relaxation, 5 runs (101 atoms): 126 to 769 s each on 8 vCPUs (AMD EPYC, Intel Xeon).", "r²SCAN+rVV10 forces at displaced structures, for vibrations, in the DFT code (101 atoms): 2,120 s on 8 vCPUs (AMD EPYC).", "r²SCAN+rVV10 single point, 4 runs (101 atoms): 141 to 838 s each on 8 vCPUs (AMD EPYC, Intel Xeon).", "rev-vdW-DF2 and RPBE single points, 2 runs (101 atoms): 324 to 339 s each on 8 vCPUs (Intel Xeon).", "HSE06 single point, 2 runs (101 atoms): 1,094 to 2,599 s each on 8 vCPUs (AMD EPYC, Intel Xeon).", "run in the DFT code that needed more memory, 2 runs: 322 to 950 s each on 8 vCPUs (AMD EPYC, Intel Xeon).", "run in the DFT code that needed more memory, 2 runs: 1,306 to 3,202 s each on 16 vCPUs (AMD EPYC, Intel Xeon).", "ωB97M-V single point, 2 runs (101 atoms): 1,370 to 2,273 s each on 32 vCPUs (AMD EPYC, Intel Xeon)."]}